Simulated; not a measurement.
{"formula": "CuN4H12I4", "space_group": "C2/m", "property": "band gap", "method": {"name": "HSE06, without phonons or spin–orbit coupling, but for the values that name the coupling", "program": "dft", "known_error": "In our tests on 44 magnetic insulators of 3d metals, HSE06 missed the measured gap, mostly an edge of absorption, by 0.7 eV on average, and was usually too wide."}, "notes": ["HSE06's band edges were sought on its k-mesh, at points where the ground state's bands lie at or near their edges, and where its own levels pointed to a narrower gap. So a place that symmetry doesn't fix is usually taken from those bands, and is only rough.", "That is with the moments along c, and is only an estimate, since a magnet's band edges may be other states in the two methods.", "Coordinates of k are in the reciprocal axes of the conventional cell.", "The remaining notes are on the crystal's structure and ground state.", "r²SCAN binds monovalent Cu in halides too weakly against divalent Cu and the metal, by 0.3 to 0.5 eV for each Cu atom in our tests against measurement. So it makes the real CuCl, CuBr and CuI unstable, and halides with less Cu too stable.", "r²SCAN+rVV10 can choose the wrong magnetic order, or give one to a crystal that really has none."], "caution": "The crystal's structure or ground state is in some doubt; see the notes after the results.", "structure": {"cell": {"a": 11.81, "b": 8.773, "c": 6.522, "beta": 111.86}, "sites": [["Cu", "2a", 0, 0, 0], ["N", "8j", 0.093, 0.1657, 0.2115], ["H", "8j", 0.036, 0.2513, 0.2187], ["H", "8j", 0.1358, 0.1285, 0.3701], ["H", "8j", 0.1584, 0.2149, 0.166], ["I", "4i", 0.1992, 0, 0.7814], ["I", "4i", 0.4077, 0, 0.2825]], "relaxed_in": "r²SCAN+rVV10", "starting_structure": "a calculated one from the Materials Project"}, "values": {"band_gap_eV": 2.47, "gap_type": "direct", "valence_top_at": "near k = (0.2, 0.07, −0.33)", "conduction_bottom_at": "near k = (0.2, 0.07, −0.33)", "least_direct_gap_eV": 2.47, "band_gap_with_spin_orbit_eV": 2.35, "sizes_of_the_largest_moments_within_atomic_spheres_μB": {"Cu": 0.71}}, "ground_state": {"method": "r²SCAN+rVV10", "program": "dft", "energy_above_hull_meV_per_atom": 53, "band_gap_eV": 1.69, "band_gap_with_spin_orbit_eV": 1.57, "magnetic_order": "ferromagnetic", "kind_of_order_is_decided_in_this_method": false}, "notes_on_the_results": {"notes": ["Both edges belong to the minority spin.", "The valence bands are as high at the zone-boundary point k = (0.5, 0.5, 0), to within 0.01 eV.", "The gap with spin–orbit coupling is HSE06's, less the 0.12 eV that the coupling takes from the gap in r²SCAN+rVV10 on this structure.", "The remaining notes are on the crystal's structure and ground state.", "The magnetic order is undecided, since the lowest states are too close to rank with confidence.", "The gap depends on the order: in r²SCAN+rVV10 and on the same k-points, another state, with opposed spins and no net moment, has a gap that is 0.06 eV wider."]}, "run_times": {"this_property": ["HSE06 single point with band energies (21 atoms, 30 k-points, bands at 8 k-points, spin-polarised): 59 s on 16 vCPUs (AMD EPYC)."]}}